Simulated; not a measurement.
{"formula": "Pd3Bi2", "space_group": "Ibam", "property": "optical response and colour of a metal", "method": {"name": "r²SCAN", "program": "dft", "known_error": "In our tests on 21 metals, its reflectance near 633 nm missed the measured one by 4 percentage points in the median, but by 19 to 28 in copper, TiN and AuAl₂, and in an earlier test by 38 in VN."}, "notes": ["The spectrum is that of independent particles, without local fields or spin–orbit coupling. The free electrons' damping isn't calculated, but taken as 0.1 eV. The transitions between bands are smeared by 0.1 eV, and their lifetimes, which would smooth peaks and dips, are left out.", "A reflectance is a flat surface's at normal incidence, and the colour is that of its mirror reflection in daylight. They and ε are means over polarisations. The film is free-standing and has that mean ε, and the sunlight is AM1.5G. The sphere is far smaller than the wavelength, and a value for a range is a mean over photon energy.", "The lowest plasmon is taken as the first energy at which ε₁ rises through zero with an ε₂ under 2, or under 5 if that zero is sharp. The strongest peak of energy loss can lie far higher. Over 8 eV ε₁ often grazes zero, so the plasmon can be many eV wide, and another zero could have counted. Its energy hasn't been tested against measurement."], "structure": {"cell": {"a": 6.678, "b": 11.363, "c": 5.437}, "sites": [["Pd", "4a", 0, 0, 0.25], ["Pd", "8j", 0.1423, 0.4032, 0], ["Bi", "8j", 0.2444, 0.1552, 0]], "relaxed_in": "r²SCAN", "starting_structure": "a calculated one from the Alexandria database"}, "values": {"unscreened_plasma_energy_of_free_electrons_eV": 4.26, "least_unscreened_plasma_energy_over_polarisations_eV": 3.88, "polarisation_of_plasmon_and_onset": "along b", "lowest_plasmon_eV": 13.65, "interband_onset_eV": null, "reflectance_percent": {"450 nm": 58, "550 nm": 59, "633 nm": 62, "650 nm": 63}, "permittivity_at_633_nm": {"ε1": -7.1, "ε2": 20}, "interband_ε2": {"0.5 eV": 86, "0.75 eV": 75, "1 eV": 48, "1.25 eV": 33, "1.5 eV": 26, "2 eV": 19, "3 eV": 13, "5 eV": 6.0}, "plasmonic_quality_−ε1/ε2_at_633_nm": 0.36, "colour_CIELAB": {"L*": 81, "a*": 2, "b*": 1, "C*": 2}, "sunlight_absorbed_by_an_opaque_piece_percent": 35, "daylight_through_a_10_nm_film_percent": 23, "width_of_hyperbolic_range_eV": 0.0, "absorption_of_a_small_sphere_in_water_um2_per_um3": {"400 to 700 nm": 16, "700 to 1350 nm": 4.3}, "mean_interband_ε2_from_800_to_2500_nm": 51}, "ground_state": {"method": "r²SCAN", "program": "dft", "energy_above_hull_meV_per_atom": 17, "magnetic_order": "none"}, "notes_on_the_results": {"notes": ["The free electrons' plasma energy is 4.26 eV (4.0 along a, 4.8 along b and 3.9 along c). The plasmon is given for light polarised along b, where the crystal conducts best. With the transitions between bands, the lowest plasmon lies at 13.65 eV, where that polarisation's ε₁ rises through zero and ε₂, with the free electrons' part, is 1.5.", "For light polarised along b, the ε₂ of the transitions between bands is already over 1 at 0.3 eV, the lowest energy that is looked at, so no onset is given. A clear window, in which it stays under 1 just above the plasmon, is looked for only where the plasmon lies under 5 eV.", "At 633 nm, depending on the polarisation, it reflects 59% along a, 65% along b and 61% along c, a contrast of 6 points.", "The absorption of a small sphere of it in water has no strong, clear peak between 0.5 and 5 eV, but rises to 87 μm² per μm³ by 5 eV. The sphere's plasmon needs ε₁ near −3.5 and a small ε₂.", "From 7.45 eV to 8 eV, the highest that is looked at, ε₁ is negative for one polarisation and positive for another. But to count as hyperbolic it has to be larger in size than ε₂ in both, and no such range is 0.05 eV wide. Within that stretch it comes nearest at 7.93 eV, where ε is 0.64 + 3.3i along a, −0.63 + 3.2i along b and −0.24 + 3.0i along c."]}, "run_times": {"this_property": ["r²SCAN single point with independent-particle optics (10 atoms, 300 k-points, 150-point k-mesh for the optics, 175 bands, k·p interpolation between the k-points): 2.8 min on 4 vCPUs (AMD EPYC)."]}}